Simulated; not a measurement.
{"formula": "AuGaO2", "space_group": "R-3m", "property": "refractive index and optical absorption", "method": {"name": "r²SCAN by independent particles, moved to HSE06's gap, without excitons, local fields, phonons or spin–orbit coupling", "program": "dft", "known_error": "In our tests on 54 crystals with direct gaps over 1.2 eV, it missed the refractive index measured below the gap by 3% on average, while Abbe numbers were about a quarter too high, and absorption near the edge was often only half the measured."}, "notes": ["If p, d or f levels of Au form a band edge, spin–orbit coupling mixes them, which can brighten a weak or forbidden transition, though not one that parity forbids, and can shrink the spread between polarisations.", "The onsets share the error of HSE06's gap. In our tests on 31 oxides and halides of Zn, Cd, Ga, In, Ge, Sn or Sb, HSE06's gap was nearly always narrower than the measured one, by 0.55 eV on average."], "caution": "Some of these results are doubtful; see the notes after them.", "structure": {"cell": {"a": 3.003, "c": 18.48}, "sites": [["Au", "3a", 0, 0, 0], ["Ga", "3b", 0, 0, 0.5], ["O", "6c", 0, 0, 0.1132]], "relaxed_in": "r²SCAN", "starting_structure": "a calculated one from the Open Quantum Materials Database"}, "values": {"refractive_index_at_long_wavelengths": 2.55, "electronic_permittivity": 6.5, "refractive_index_at_589_nm": 2.75, "refractive_index_at_589_nm_by_polarisation": {"across c": 2.92, "along c": 2.35}, "birefringence_at_long_wavelengths": 0.396, "birefringence_at_589_nm": 0.573, "abbe_number": null, "onset_of_direct_absorption_at_1_per_μm_eV": 3.21, "onset_above_band_gap_eV": 2.19, "onset_of_direct_absorption_at_10_per_μm_eV": 3.27, "direct_absorption_at_589_nm_per_μm": 0, "efficiency_of_an_ideal_solar_cell_0.5_μm_thick_by_direct_absorption_percent": 0.6}, "ground_state": {"method": "r²SCAN", "program": "dft", "energy_above_hull_meV_per_atom": 3, "magnetic_order": "none"}, "notes_on_the_results": {"notes": ["Every transition is moved up by 0.88 eV, which makes the least direct gap 2.97 eV, as in HSE06. The band gap in HSE06 is 1.02 eV, and without phonons nothing is absorbed between the two.", "The transition across r²SCAN's least direct gap, at Γ, is forbidden or nearly so: its Kane energy 2|p|²/m is under 0.01 eV. The first transition at that point whose mean Kane energy is 1 eV or more lies 1.73 eV higher.", "Some polarisation reaches 1 per μm at 3.20 eV, and at 3.36 eV all of them do, a spread of 0.16 eV. By axis, it is first reached at 3.20 eV across c and 3.36 eV along c.", "Up to 10 eV, the mean ε₂, smoothed, has peaks of 10 at 4.6 eV and 5.6 at 6.1 eV.", "The mean index rises by 0.1903 from 656 to 486 nm, for an Abbe number of 9.2, which doesn't count, since with phonons the crystal would absorb some of that light across its indirect gap.", "Sunlight (AM1.5G) offers 47.3 mA/cm² above the band gap of 1.02 eV, of which a film 500 nm thick on a mirror, with no reflection at its front, absorbs 1.1 by direct transitions. With only the radiative loss of a perfect absorber with that gap, a film's efficiency would be 0.6%. With so indirect a gap a real film also absorbs with a phonon's help, as silicon does, and could be far more efficient.", "Spin–orbit coupling, which is left out, narrows the least direct gap by 0.28 eV, and may move the onsets by as much.", "The remaining notes are on the crystal's structure and ground state.", "In r²SCAN, a gap as narrow as this crystal's is often half the real one, or less."]}, "run_times": {"this_property": ["HSE06 single point with band energies (4 atoms, 432 k-points, bands at 2 k-points): 8 s on 16 vCPUs (AMD EPYC).", "r²SCAN single point with independent-particle optics, 2 runs (4 atoms, 722 k-points): 6 s (1 k-point for the optics, 7 empty bands) and 7.2 min (12 empty bands) on 4 vCPUs (AMD EPYC).", "Together these used 31 vCPU-minutes."]}}